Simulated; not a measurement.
{"pair": "K–Pb", "atomic_numbers": [19, 82], "series": ["Short-range repulsion between K and another atom", "Short-range repulsion between Pb and another atom"], "about": "The energy of two neutral atoms as they're pushed together, over that of the separate atoms in the same method. It sets how an ion scatters and slows in plasma etching, sputtering and implantation. Each value is that of the lowest electronic state found with the nuclei at rest. A real collision can be too fast to stay in that state, and can eject electrons, and in a solid the neighbours change the last few eV.", "method": "All-electron calculations in PySCF, spin-unrestricted, with scalar relativity (spin-free X2C), Gaussian nuclei, density fitting and no spin–orbit coupling. The basis is Dyall's uncontracted all-electron triple-zeta one, to which we added even-tempered diffuse functions, and d and f functions in its gaps. It has no counterpoise correction. Of the functionals, r²SCAN is the main one, and only ωB97M-V has a term for dispersion.", "search": "At each distance r²SCAN searched the spins and the numbers of filled σ, π, δ and φ orbitals, in the like double-zeta basis, with real orbitals and the symmetry C2v. It moved one electron at a time, tried the neighbouring distances' configurations and orbitals, and tried opposite spins on the two atoms. The other methods ranked up to twelve of its configurations within 2 eV of its lowest, in that basis. Its own lowest few and each of theirs were then run in the triple-zeta basis, where each method gives its lowest. They all start from r²SCAN's orbitals, so they can miss a state that it puts higher or lacks, as where Hartree–Fock would part the two spins further, or slide into another of the same symmetry. No solution's stability was tested, so one may be a saddle point, and too high. For each free atom, up to eight within 2 eV were run in every method. A d-block atom was also run from every high-spin filling of its s and d orbitals, and of their hybrids. Under about 100 eV, Hartree–Fock then made a like search of its own for the pair, and gives the lower of its two results. MP2 and CCSD(T) weren't run on that search's states.", "correlated_methods": "CCSD(T) is unrestricted MP2 in the triple-zeta basis, plus the difference between CCSD(T) and MP2 in the double-zeta one, without its highest empty orbitals. For the pair it's the lowest over the configurations that are lowest in r²SCAN, ωB97M-V or MP2. A run with an amplitude over 0.6 has broken down, and isn't counted, for the pair or for an atom. CCSD(T) also needs the same Hartree–Fock determinant in both bases. So under 100 eV it isn't given where a jump in the difference between their MP2 correlation energies suggests otherwise, as at about 0.2% of points. MP2 and CCSD(T) correlate the outer 29 of the 101 electrons, and are given only at distances where a gap still lies between those and the rest. In MP2 tests of four heavy pairs that freeze shallow shells, that raised the repulsion by up to 4% at 20 to 110 eV, and by up to 16% at a few eV.", "formulas": "ZBL, Kr–C and Molière aren't calculations of this pair. They're the general screened Coulomb formulas that simulators of sputtering and implantation use, with the last two on Firsov's screening length, as in SDTrimSP's manual (Mutzke et al., report IPP 2019-02).", "numerical_checks": "A sample of 89 pairs was searched again, about twice as widely. Atoms with open d shells are the hardest to search, and there is one such atom in 39 of those pairs, and two in 14. Of the sample's 1845 distances, the second search was over 0.05 eV lower at 5 (at worst by 0.08 eV, for Mg–La at 2.2 Å, or 4% of its energy of 2.11 eV), and the first at 4 (at worst by 0.12 eV, for Br–Zr at 2 Å, or 7.1% of its energy of -1.67 eV). At 24 test geometries of 12 pairs, a much finer grid, exact integrals on the same density, and dropping fewer nearly dependent functions each moved r²SCAN's repulsion by at most 0.004 eV, and at most 0.7%.", "lab_check": "This sort of pair hasn't been checked against measurements, which we have only for pairs of noble gases. Pairs of noble gases missed our check against 26 curves of 14 pairs, which were fitted to the scattering of fast beams between 1954 and 1974, and mostly come from one review (Leonas, Sov. Phys. Usp. 15, 266 (1973)). At the middles of those curves, from 0.4 to 78 eV, r²SCAN's closest approach is off by a mean 5.4% (the mark was 5%, the signed mean is +3.7% and the worst 13%), CCSD(T)'s by 5.4% and the ZBL formula's by 9.7%. In its changes between pairs, of a mean 0.61 Å, r²SCAN is off by 21% (the mark was a third), with the right sign in 219 of the 222 over 0.1 Å.", "doubts": ["All the methods lack spin–orbit coupling, which is strong in Pb. In rough tests of six pairs with W, Pt, Pb or Bi (smeared r²SCAN without spin, in the double-zeta basis), it raised the repulsion by 8 to 48% at 2 to 5 eV, and moved it by up to 5% near 35 eV, and by at most 0.6% over 200 eV. So the last few eV are probably too low, and the free atom's spin needn't be the real one's.", "Some of these results are doubtful; see the notes after them."], "free_atoms_in_r²SCAN": {"K": {"spin": 1, "highest_filled_level_eV": -2.59}, "Pb": {"spin": 2, "highest_filled_level_eV": -4.2}}, "energies_eV": [{"distance_Å": 0.3, "r²SCAN": 8956.5, "LDA": 8935.4, "PBE0": 8952.1, "ωB97M-V": 8956.6, "Hartree–Fock": 8969.7, "ZBL": 9545.4, "Kr–C": 8796.5, "Molière": 9385.5}, {"distance_Å": 0.35, "r²SCAN": 6040.8, "LDA": 6021.9, "PBE0": 6037.2, "ωB97M-V": 6041.2, "Hartree–Fock": 6054.5, "ZBL": 6395.7, "Kr–C": 5866.3, "Molière": 6553.6}, {"distance_Å": 0.4, "r²SCAN": 4184.6, "LDA": 4168.8, "PBE0": 4181.9, "ωB97M-V": 4185.2, "Hartree–Fock": 4197.0, "MP2": 4188.1, "ZBL": 4435.2, "Kr–C": 4040.4, "Molière": 4717.8}, {"distance_Å": 0.45, "r²SCAN": 2973.8, "LDA": 2960.5, "PBE0": 2972.0, "ωB97M-V": 2974.8, "Hartree–Fock": 2985.3, "MP2": 2975.9, "CCSD(T)": 2977.6, "ZBL": 3161.5, "Kr–C": 2856.4, "Molière": 3470.7}, {"distance_Å": 0.5, "r²SCAN": 2174.8, "LDA": 2163.1, "PBE0": 2173.5, "ωB97M-V": 2176.0, "Hartree–Fock": 2184.4, "MP2": 2177.0, "CCSD(T)": 2178.1, "ZBL": 2304.7, "Kr–C": 2063.4, "Molière": 2594.2}, {"distance_Å": 0.6, "r²SCAN": 1243.6, "LDA": 1234.6, "PBE0": 1242.7, "ωB97M-V": 1244.7, "Hartree–Fock": 1251.9, "MP2": 1246.1, "CCSD(T)": 1247.2, "ZBL": 1290.5, "Kr–C": 1134.1, "Molière": 1499.1}, {"distance_Å": 0.7, "r²SCAN": 736.3, "LDA": 729.1, "PBE0": 735.4, "ωB97M-V": 737.0, "Hartree–Fock": 743.0, "MP2": 738.1, "CCSD(T)": 738.9, "ZBL": 761.5, "Kr–C": 657.2, "Molière": 893.8}, {"distance_Å": 0.8, "r²SCAN": 450.2, "LDA": 444.6, "PBE0": 449.5, "ωB97M-V": 450.9, "Hartree–Fock": 455.8, "MP2": 451.4, "CCSD(T)": 452.1, "ZBL": 467.3, "Kr–C": 395.9, "Molière": 544.5}, {"distance_Å": 0.9, "r²SCAN": 287.2, "LDA": 282.6, "PBE0": 286.7, "ωB97M-V": 287.6, "Hartree–Fock": 292.2, "MP2": 287.8, "CCSD(T)": 288.4, "ZBL": 295.6, "Kr–C": 245.3, "Molière": 337.1}, {"distance_Å": 1.0, "r²SCAN": 189.6, "LDA": 185.8, "PBE0": 189.3, "ωB97M-V": 190.1, "Hartree–Fock": 194.5, "MP2": 190.1, "CCSD(T)": 190.8, "ZBL": 191.8, "Kr–C": 155.3, "Molière": 211.3}, {"distance_Å": 1.1, "r²SCAN": 128.4, "LDA": 125.1, "PBE0": 128.2, "ωB97M-V": 128.8, "Hartree–Fock": 133.1, "MP2": 128.8, "CCSD(T)": 129.5, "ZBL": 127.2, "Kr–C": 99.85, "Molière": 133.8}, {"distance_Å": 1.2, "r²SCAN": 88.26, "LDA": 85.47, "PBE0": 88.17, "ωB97M-V": 88.71, "Hartree–Fock": 92.66, "MP2": 88.63, "CCSD(T)": 89.3, "ZBL": 86.04, "Kr–C": 64.99, "Molière": 85.46}, {"distance_Å": 1.3, "r²SCAN": 61.21, "LDA": 58.82, "PBE0": 61.21, "ωB97M-V": 61.64, "Hartree–Fock": 65.27, "MP2": 61.59, "CCSD(T)": 62.2, "ZBL": 59.24, "Kr–C": 42.71, "Molière": 54.96}, {"distance_Å": 1.4, "r²SCAN": 42.69, "LDA": 40.64, "PBE0": 42.74, "ωB97M-V": 43.06, "Hartree–Fock": 46.34, "MP2": 43.08, "CCSD(T)": 43.58, "ZBL": 41.45, "Kr–C": 28.28, "Molière": 35.55}, {"distance_Å": 1.5, "r²SCAN": 29.89, "LDA": 28.12, "PBE0": 29.98, "ωB97M-V": 30.19, "Hartree–Fock": 33.13, "MP2": 30.28, "CCSD(T)": 30.68, "ZBL": 29.43, "Kr–C": 18.84, "Molière": 23.11}, {"distance_Å": 1.6, "r²SCAN": 20.99, "LDA": 19.47, "PBE0": 21.1, "ωB97M-V": 21.24, "Hartree–Fock": 23.87, "MP2": 21.38, "CCSD(T)": 21.7, "ZBL": 21.19, "Kr–C": 12.62, "Molière": 15.1}, {"distance_Å": 1.8, "r²SCAN": 10.42, "LDA": 9.264, "PBE0": 10.56, "ωB97M-V": 10.57, "Hartree–Fock": 12.74, "MP2": 10.76, "CCSD(T)": 10.97, "ZBL": 11.37, "Kr–C": 5.732, "Molière": 6.511}, {"distance_Å": 2.0, "r²SCAN": 5.151, "LDA": 4.258, "PBE0": 5.293, "ωB97M-V": 5.232, "Hartree–Fock": 6.912, "MP2": 5.446, "CCSD(T)": 5.578, "ZBL": 6.35, "Kr–C": 2.638, "Molière": 2.844}, {"distance_Å": 2.2, "r²SCAN": 2.301, "LDA": 1.742, "PBE0": 2.464, "ωB97M-V": 2.504, "Hartree–Fock": 3.592, "MP2": 2.424, "CCSD(T)": 2.634, "ZBL": 3.656, "Kr–C": 1.227, "Molière": 1.255}, {"distance_Å": 2.4, "r²SCAN": 0.499, "LDA": 0.116, "PBE0": 0.665, "ωB97M-V": 0.75, "Hartree–Fock": 1.557, "MP2": 0.623, "CCSD(T)": 0.792, "ZBL": 2.156, "Kr–C": 0.576, "Molière": 0.558}, {"distance_Å": 2.6, "r²SCAN": -0.523, "LDA": -0.773, "PBE0": -0.352, "ωB97M-V": -0.297, "Hartree–Fock": 0.347, "MP2": -0.398, "CCSD(T)": -0.261, "ZBL": 1.294, "Kr–C": 0.272, "Molière": 0.25}, {"distance_Å": 2.8, "r²SCAN": -1.074, "LDA": -1.229, "PBE0": -0.898, "ωB97M-V": -0.855, "Hartree–Fock": -0.34, "MP2": -0.943, "CCSD(T)": -0.831, "ZBL": 0.787, "Kr–C": 0.129, "Molière": 0.113}], "closest_approach": {"about": "The turning point of a head-on collision with that energy in the centre-of-mass frame, by interpolating each method's energies.", "values": [{"energy_eV": 1, "distance_Å": {"r²SCAN": 2.333, "LDA": 2.279, "PBE0": 2.353, "ωB97M-V": 2.364, "Hartree–Fock": 2.479, "MP2": 2.348, "CCSD(T)": 2.371, "ZBL": 2.703, "Kr–C": 2.254, "Molière": 2.256}, "formulas'_errors_in_%_of_r²SCAN's_distance": {"ZBL": 15.9, "Kr–C": -3.4, "Molière": -3.3}, "of_the_methods_but_Hartree–Fock": {"spread_in_%_of_r²SCAN's_distance": 4.0, "against_ZBL": "all stop the atoms closer together"}}, {"energy_eV": 3, "distance_Å": {"r²SCAN": 2.141, "LDA": 2.087, "PBE0": 2.154, "ωB97M-V": 2.156, "Hartree–Fock": 2.249, "MP2": 2.153, "CCSD(T)": 2.169, "ZBL": 2.274, "Kr–C": 1.967, "Molière": 1.987}, "formulas'_errors_in_%_of_r²SCAN's_distance": {"ZBL": 6.2, "Kr–C": -8.1, "Molière": -7.2}, "of_the_methods_but_Hartree–Fock": {"spread_in_%_of_r²SCAN's_distance": 3.9, "against_ZBL": "all stop the atoms closer together"}}, {"energy_eV": 10, "distance_Å": {"r²SCAN": 1.812, "LDA": 1.779, "PBE0": 1.816, "ωB97M-V": 1.816, "Hartree–Fock": 1.879, "MP2": 1.822, "CCSD(T)": 1.828, "ZBL": 1.843, "Kr–C": 1.659, "Molière": 1.698}, "formulas'_errors_in_%_of_r²SCAN's_distance": {"ZBL": 1.7, "Kr–C": -8.5, "Molière": -6.3}, "of_the_methods_but_Hartree–Fock": {"spread_in_%_of_r²SCAN's_distance": 2.7, "against_ZBL": "all stop the atoms closer together"}}, {"energy_eV": 30, "distance_Å": {"r²SCAN": 1.499, "LDA": 1.482, "PBE0": 1.5, "ωB97M-V": 1.502, "Hartree–Fock": 1.53, "MP2": 1.503, "CCSD(T)": 1.506, "ZBL": 1.494, "Kr–C": 1.386, "Molière": 1.439}, "formulas'_errors_in_%_of_r²SCAN's_distance": {"ZBL": -0.3, "Kr–C": -7.6, "Molière": -4.0}, "of_the_methods_but_Hartree–Fock": {"spread_in_%_of_r²SCAN's_distance": 1.6, "against_ZBL": "they disagree on the sign"}}, {"energy_eV": 100, "distance_Å": {"r²SCAN": 1.166, "LDA": 1.158, "PBE0": 1.166, "ωB97M-V": 1.168, "Hartree–Fock": 1.179, "MP2": 1.167, "CCSD(T)": 1.169, "ZBL": 1.161, "Kr–C": 1.1, "Molière": 1.165}, "formulas'_errors_in_%_of_r²SCAN's_distance": {"ZBL": -0.5, "Kr–C": -5.7, "Molière": -0.1}, "of_the_methods_but_Hartree–Fock": {"spread_in_%_of_r²SCAN's_distance": 0.9, "against_ZBL": "they disagree on the sign"}}, {"energy_eV": 300, "distance_Å": {"r²SCAN": 0.89, "LDA": 0.886, "PBE0": 0.89, "ωB97M-V": 0.89, "Hartree–Fock": 0.894, "MP2": 0.89, "CCSD(T)": 0.891, "ZBL": 0.897, "Kr–C": 0.857, "Molière": 0.925}, "formulas'_errors_in_%_of_r²SCAN's_distance": {"ZBL": 0.8, "Kr–C": -3.7, "Molière": 3.9}, "of_the_methods_but_Hartree–Fock": {"spread_in_%_of_r²SCAN's_distance": 0.5, "against_ZBL": "all stop the atoms closer together"}}, {"energy_eV": 1000, "distance_Å": {"r²SCAN": 0.641, "LDA": 0.639, "PBE0": 0.641, "ωB97M-V": 0.641, "Hartree–Fock": 0.642, "MP2": 0.641, "CCSD(T)": 0.641, "ZBL": 0.647, "Kr–C": 0.622, "Molière": 0.678}, "formulas'_errors_in_%_of_r²SCAN's_distance": {"ZBL": 1.0, "Kr–C": -2.9, "Molière": 5.8}, "of_the_methods_but_Hartree–Fock": {"spread_in_%_of_r²SCAN's_distance": 0.3, "against_ZBL": "all stop the atoms closer together"}}, {"energy_eV": 3000, "distance_Å": {"r²SCAN": 0.4487, "LDA": 0.448, "PBE0": 0.4486, "ωB97M-V": 0.4487, "Hartree–Fock": 0.4492, "MP2": 0.4488, "ZBL": 0.4581, "Kr–C": 0.4427, "Molière": 0.4747}, "formulas'_errors_in_%_of_r²SCAN's_distance": {"ZBL": 2.1, "Kr–C": -1.3, "Molière": 5.8}, "of_the_methods_but_Hartree–Fock": {"spread_in_%_of_r²SCAN's_distance": 0.2, "against_ZBL": "all stop the atoms closer together"}}]}, "momentum_transfer_cross_section": {"about": "The classical scattering integral of 1 − cos θ over the impact area, at that energy in the centre-of-mass frame, by our own quadrature. A calculated curve counts only where it's positive, so the pair's attraction is left out. The nuclear stopping is the energy that the moving atom loses to one at rest, integrated over the impact area, and so is that area times half its loss in a head-on collision. It's for the elements' mean masses, and leaves out electronic stopping.", "values": [{"energy_eV": 100, "area_Å²": {"r²SCAN": 5.03, "LDA": 4.95, "PBE0": 5.02, "ωB97M-V": 5.04, "Hartree–Fock": 5.16, "MP2": 5.04, "CCSD(T)": 5.06, "ZBL": 4.93, "Kr–C": 4.38, "Molière": 4.84}, "formulas'_errors_in_%_of_r²SCAN's_area": {"ZBL": -2.0, "Kr–C": -12.9, "Molière": -3.6}, "nuclear_stopping": {"K on Pb": {"energy_in_the_laboratory_eV": 119, "eV_Å²": {"r²SCAN": 160.0, "ZBL": 156.0}}, "Pb on K": {"energy_in_the_laboratory_eV": 630, "eV_Å²": {"r²SCAN": 846.0, "ZBL": 829.0}}}}, {"energy_eV": 300, "area_Å²": {"r²SCAN": 3.01, "LDA": 2.98, "PBE0": 3.0, "ωB97M-V": 3.01, "Hartree–Fock": 3.04, "MP2": 3.01, "CCSD(T)": 3.01, "ZBL": 3.01, "Kr–C": 2.74, "Molière": 3.15}, "formulas'_errors_in_%_of_r²SCAN's_area": {"ZBL": 0.1, "Kr–C": -8.8, "Molière": 4.7}, "nuclear_stopping": {"K on Pb": {"energy_in_the_laboratory_eV": 357, "eV_Å²": {"r²SCAN": 286.0, "ZBL": 287.0}}, "Pb on K": {"energy_in_the_laboratory_eV": 1890, "eV_Å²": {"r²SCAN": 1520.0, "ZBL": 1520.0}}}}, {"energy_eV": 1000, "area_Å²": {"r²SCAN": 1.6, "LDA": 1.59, "PBE0": 1.6, "ωB97M-V": 1.6, "Hartree–Fock": 1.6, "MP2": 1.6, "CCSD(T)": 1.6, "ZBL": 1.63, "Kr–C": 1.5, "Molière": 1.78}, "formulas'_errors_in_%_of_r²SCAN's_area": {"ZBL": 1.9, "Kr–C": -6.0, "Molière": 11.2}, "nuclear_stopping": {"K on Pb": {"energy_in_the_laboratory_eV": 1189, "eV_Å²": {"r²SCAN": 507.0, "ZBL": 516.0}}, "Pb on K": {"energy_in_the_laboratory_eV": 6299, "eV_Å²": {"r²SCAN": 2690.0, "ZBL": 2740.0}}}}, {"energy_eV": 3000, "area_Å²": {"r²SCAN": 0.823, "LDA": 0.82, "PBE0": 0.822, "ωB97M-V": 0.823, "Hartree–Fock": 0.825, "MP2": 0.823, "ZBL": 0.85, "Kr–C": 0.791, "Molière": 0.929}, "formulas'_errors_in_%_of_r²SCAN's_area": {"ZBL": 3.3, "Kr–C": -3.9, "Molière": 13.0}, "nuclear_stopping": {"K on Pb": {"energy_in_the_laboratory_eV": 3566, "eV_Å²": {"r²SCAN": 783.0, "ZBL": 809.0}}, "Pb on K": {"energy_in_the_laboratory_eV": 18898, "eV_Å²": {"r²SCAN": 4150.0, "ZBL": 4290.0}}}}]}, "electronic_states": {"about": "In r²SCAN. The screening is the energy as a share of the bare nuclei's repulsion. The spin is the excess of electrons with one spin over those with the other, or 2S. Where S² is well over S(S + 1), the determinant mixes several spin states, and its spin needn't be the true ground state's. Other methods' spins are given where their lowest configuration's differs. A dipole is positive if the second atom's end is. The next configuration's energy is over the lowest's, and is given only where one that was run lies within 1 eV. It has to differ in its numbers of σ, π, δ or φ electrons, or of doubly filled orbitals.", "values": [{"distance_Å": 0.3, "screening": 0.12, "electrons": "36 σ, 41 π, 20 δ, 4 φ", "spin": 1, "S²": 0.75, "highest_filled_level_eV": -3.73, "dipole_D": 3.26, "starts_tried": 9}, {"distance_Å": 0.35, "screening": 0.0942, "electrons": "36 σ, 41 π, 20 δ, 4 φ", "spin": 1, "S²": 0.76, "highest_filled_level_eV": -3.64, "dipole_D": 3.43, "next_configuration_eV": 0.62, "starts_tried": 12}, {"distance_Å": 0.4, "screening": 0.0746, "electrons": "36 σ, 41 π, 20 δ, 4 φ", "spin": 1, "S²": 0.76, "highest_filled_level_eV": -2.85, "dipole_D": 1.51, "starts_tried": 14}, {"distance_Å": 0.45, "screening": 0.0596, "electrons": "36 σ, 41 π, 20 δ, 4 φ", "spin": 1, "S²": 0.76, "highest_filled_level_eV": -2.12, "dipole_D": -1.51, "spin_in_other_methods": {"Hartree–Fock": 3}, "next_configuration_eV": 0.72, "starts_tried": 16}, {"distance_Å": 0.5, "screening": 0.0485, "electrons": "36 σ, 42 π, 19 δ, 4 φ", "spin": 3, "S²": 3.76, "highest_filled_level_eV": -2.96, "dipole_D": -2.42, "spin_in_other_methods": {"LDA": 1, "ωB97M-V": 1, "MP2": 1, "CCSD(T)": 1}, "next_configuration_eV": 0.02, "starts_tried": 19}, {"distance_Å": 0.6, "screening": 0.0333, "electrons": "37 σ, 42 π, 18 δ, 4 φ", "spin": 5, "S²": 8.76, "highest_filled_level_eV": -3.59, "dipole_D": -3.72, "spin_in_other_methods": {"LDA": 3, "ωB97M-V": 3, "CCSD(T)": 3}, "next_configuration_eV": 0.31, "starts_tried": 26}, {"distance_Å": 0.7, "screening": 0.023, "electrons": "38 σ, 42 π, 17 δ, 4 φ", "spin": 3, "S²": 3.76, "highest_filled_level_eV": -3.66, "dipole_D": -2.26, "starts_tried": 24}, {"distance_Å": 0.8, "screening": 0.0161, "electrons": "38 σ, 42 π, 17 δ, 4 φ", "spin": 3, "S²": 3.76, "highest_filled_level_eV": -2.72, "dipole_D": -1.46, "next_configuration_eV": 0.7, "starts_tried": 18}, {"distance_Å": 0.9, "screening": 0.0115, "electrons": "38 σ, 43 π, 16 δ, 4 φ", "spin": 1, "S²": 0.76, "highest_filled_level_eV": -3.35, "dipole_D": -2.86, "next_configuration_eV": 0.38, "starts_tried": 14}, {"distance_Å": 1.0, "screening": 0.00845, "electrons": "38 σ, 43 π, 16 δ, 4 φ", "spin": 1, "S²": 0.76, "highest_filled_level_eV": -3.38, "dipole_D": -3.72, "starts_tried": 14}, {"distance_Å": 1.1, "screening": 0.00629, "electrons": "38 σ, 43 π, 16 δ, 4 φ", "spin": 1, "S²": 0.76, "highest_filled_level_eV": -3.35, "dipole_D": -4.72, "starts_tried": 14}, {"distance_Å": 1.2, "screening": 0.00472, "electrons": "38 σ, 43 π, 16 δ, 4 φ", "spin": 1, "S²": 0.76, "highest_filled_level_eV": -3.26, "dipole_D": -5.6, "starts_tried": 14}, {"distance_Å": 1.3, "screening": 0.00355, "electrons": "38 σ, 43 π, 16 δ, 4 φ", "spin": 1, "S²": 0.76, "highest_filled_level_eV": -3.15, "dipole_D": -6.23, "starts_tried": 14}, {"distance_Å": 1.4, "screening": 0.00266, "electrons": "38 σ, 43 π, 16 δ, 4 φ", "spin": 1, "S²": 0.76, "highest_filled_level_eV": -3.04, "dipole_D": -6.6, "next_configuration_eV": 1.0, "starts_tried": 14}, {"distance_Å": 1.5, "screening": 0.002, "electrons": "38 σ, 43 π, 16 δ, 4 φ", "spin": 1, "S²": 0.76, "highest_filled_level_eV": -2.95, "dipole_D": -6.75, "next_configuration_eV": 0.87, "starts_tried": 14}, {"distance_Å": 1.6, "screening": 0.0015, "electrons": "38 σ, 43 π, 16 δ, 4 φ", "spin": 1, "S²": 0.76, "highest_filled_level_eV": -2.88, "dipole_D": -6.79, "next_configuration_eV": 0.77, "starts_tried": 14}, {"distance_Å": 1.8, "screening": 0.000836, "electrons": "38 σ, 43 π, 16 δ, 4 φ", "spin": 1, "S²": 0.75, "highest_filled_level_eV": -2.77, "dipole_D": -6.74, "next_configuration_eV": 0.59, "starts_tried": 14}, {"distance_Å": 2.0, "screening": 0.000459, "electrons": "38 σ, 43 π, 16 δ, 4 φ", "spin": 1, "S²": 0.75, "highest_filled_level_eV": -2.69, "dipole_D": -6.74, "spin_in_other_methods": {"Hartree–Fock": 3}, "next_configuration_eV": 0.28, "starts_tried": 16}, {"distance_Å": 2.2, "screening": 0.000226, "electrons": "39 σ, 42 π, 16 δ, 4 φ", "spin": 3, "S²": 3.76, "highest_filled_level_eV": -3.04, "dipole_D": -4.44, "spin_in_other_methods": {"ωB97M-V": 1}, "next_configuration_eV": 0.18, "starts_tried": 18}, {"distance_Å": 2.4, "screening": 5.34e-05, "electrons": "39 σ, 42 π, 16 δ, 4 φ", "spin": 3, "S²": 3.76, "highest_filled_level_eV": -3.18, "dipole_D": -6.06, "next_configuration_eV": 0.65, "starts_tried": 14}, {"distance_Å": 2.6, "screening": -6.06e-05, "electrons": "39 σ, 42 π, 16 δ, 4 φ", "spin": 3, "S²": 3.76, "highest_filled_level_eV": -3.32, "dipole_D": -7.12, "starts_tried": 14}, {"distance_Å": 2.8, "screening": -0.000134, "electrons": "39 σ, 42 π, 16 δ, 4 φ", "spin": 3, "S²": 3.76, "highest_filled_level_eV": -3.41, "dipole_D": -7.88, "starts_tried": 14}]}, "convergence_with_the_basis": [{"distance_Å": 0.45, "r²SCAN_eV": {"double_zeta": 3008.2, "triple_zeta": 2973.8, "quadruple_zeta": 2970.2}, "triple_over_quadruple_in_%": 0.1}, {"distance_Å": 0.9, "r²SCAN_eV": {"double_zeta": 294.8, "triple_zeta": 287.2, "quadruple_zeta": 286.3}, "triple_over_quadruple_in_%": 0.3}, {"distance_Å": 1.5, "r²SCAN_eV": {"double_zeta": 30.63, "triple_zeta": 29.89, "quadruple_zeta": 29.74}, "triple_over_quadruple_in_%": 0.5}, {"distance_Å": 2.2, "r²SCAN_eV": {"double_zeta": 2.363, "triple_zeta": 2.301, "quadruple_zeta": 2.282}, "triple_over_quadruple_in_%": 0.9}], "against_VASP": {"about": "How close VASP's PAW files can come. These are other runs than those above: r²SCAN without spin and with Fermi smearing of 0.3 eV, for the pair and its atoms, so that both codes treat spin and occupations alike. The values are free energies. VASP had its PBE-made files, a cubic box of 11 Å and the stated cutoff. Its error is against PySCF with all electrons, and includes those of its frozen cores, its overlapping spheres, its cutoff and its box, and that of PySCF's basis. The box's reached 3.5% in tests with Cs, at 3 eV. VASP's error is given as a percentage only where the all-electron repulsion is over 3 eV. A null is a run that didn't converge or finish, as VASP's may not where its spheres overlap far.", "values": [{"distance_Å": 1.0, "all_electrons_eV": 189.5, "VASP_eV": {"K_pv and Pb at 400 eV": 35.77, "K_sv and Pb_d at 400 eV": 149.5, "K_sv_GW and Pb_sv_GW at 900 eV": 224.9}, "error_in_%": {"K_pv and Pb at 400 eV": -81.1, "K_sv and Pb_d at 400 eV": -21.1, "K_sv_GW and Pb_sv_GW at 900 eV": 18.7}}, {"distance_Å": 1.1, "all_electrons_eV": 128.3, "VASP_eV": {"K_pv and Pb at 400 eV": 23.8, "K_sv and Pb_d at 400 eV": 101.5, "K_sv_GW and Pb_sv_GW at 900 eV": 148.0}, "error_in_%": {"K_pv and Pb at 400 eV": -81.4, "K_sv and Pb_d at 400 eV": -20.9, "K_sv_GW and Pb_sv_GW at 900 eV": 15.4}}, {"distance_Å": 1.2, "all_electrons_eV": 88.16, "VASP_eV": {"K_pv and Pb at 400 eV": 16.75, "K_sv and Pb_d at 400 eV": 72.44, "K_sv_GW and Pb_sv_GW at 900 eV": 97.55}, "error_in_%": {"K_pv and Pb at 400 eV": -81.0, "K_sv and Pb_d at 400 eV": -17.8, "K_sv_GW and Pb_sv_GW at 900 eV": 10.7}}, {"distance_Å": 1.3, "all_electrons_eV": 61.1, "VASP_eV": {"K_pv and Pb at 400 eV": 12.78, "K_sv and Pb_d at 400 eV": 53.33, "K_sv_GW and Pb_sv_GW at 900 eV": 64.87}, "error_in_%": {"K_pv and Pb at 400 eV": -79.1, "K_sv and Pb_d at 400 eV": -12.7, "K_sv_GW and Pb_sv_GW at 900 eV": 6.2}}, {"distance_Å": 1.4, "all_electrons_eV": 42.56, "VASP_eV": {"K_pv and Pb at 400 eV": 10.6, "K_sv and Pb_d at 400 eV": 39.48, "K_sv_GW and Pb_sv_GW at 900 eV": 43.88}, "error_in_%": {"K_pv and Pb at 400 eV": -75.1, "K_sv and Pb_d at 400 eV": -7.2, "K_sv_GW and Pb_sv_GW at 900 eV": 3.1}}, {"distance_Å": 1.5, "all_electrons_eV": 29.75, "VASP_eV": {"K_pv and Pb at 400 eV": 9.315, "K_sv and Pb_d at 400 eV": 28.97, "K_sv_GW and Pb_sv_GW at 900 eV": 30.16}, "error_in_%": {"K_pv and Pb at 400 eV": -68.7, "K_sv and Pb_d at 400 eV": -2.6, "K_sv_GW and Pb_sv_GW at 900 eV": 1.4}}, {"distance_Å": 1.6, "all_electrons_eV": 20.85, "VASP_eV": {"K_pv and Pb at 400 eV": 8.351, "K_sv and Pb_d at 400 eV": 20.99, "K_sv_GW and Pb_sv_GW at 900 eV": 20.97}, "error_in_%": {"K_pv and Pb at 400 eV": -60.0, "K_sv and Pb_d at 400 eV": 0.7, "K_sv_GW and Pb_sv_GW at 900 eV": 0.5}}, {"distance_Å": 1.8, "all_electrons_eV": 10.28, "VASP_eV": {"K_pv and Pb at 400 eV": 6.368, "K_sv and Pb_d at 400 eV": 10.7, "K_sv_GW and Pb_sv_GW at 900 eV": 10.31}, "error_in_%": {"K_pv and Pb at 400 eV": -38.0, "K_sv and Pb_d at 400 eV": 4.1, "K_sv_GW and Pb_sv_GW at 900 eV": 0.3}}, {"distance_Å": 2.0, "all_electrons_eV": 5.003, "VASP_eV": {"K_pv and Pb at 400 eV": 4.177, "K_sv and Pb_d at 400 eV": 5.278, "K_sv_GW and Pb_sv_GW at 900 eV": 5.048}, "error_in_%": {"K_pv and Pb at 400 eV": -16.5, "K_sv and Pb_d at 400 eV": 5.5, "K_sv_GW and Pb_sv_GW at 900 eV": 0.9}}, {"distance_Å": 2.2, "all_electrons_eV": 2.299, "VASP_eV": {"K_pv and Pb at 400 eV": 2.297, "K_sv and Pb_d at 400 eV": 2.464, "K_sv_GW and Pb_sv_GW at 900 eV": 2.358}}]}, "notes_on_the_results": {"doubts": ["CCSD(T) gave no result at 0.4 Å, as it or its Hartree–Fock run didn't converge, or its frozen orbitals had no gap above them in the smaller basis.", "At 0.5 Å a coupled-cluster amplitude is over 0.25, so one determinant describes the pair poorly, and MP2 and CCSD(T) are less sure there."]}, "run_times": ["a free atom's levels in PySCF, in r²SCAN and then Hartree–Fock, to choose its frozen core, 2 runs (1 atoms): 3 to 9 s each on 16 vCPUs (AMD EPYC).", "all-electron runs of a free atom in PySCF: a search of its configurations in r²SCAN, and then LDA, PBE0, ωB97M-V, Hartree–Fock, MP2 and CCSD(T), 2 runs (1 atoms): 12 to 93 s each on 16 vCPUs (AMD EPYC).", "all-electron runs of the pair at each distance in PySCF: a search of its configurations in r²SCAN, and then LDA, PBE0, ωB97M-V, Hartree–Fock, MP2 and CCSD(T) (2 atoms): 3,749 s on 32 vCPUs (AMD EPYC).", "a search of the pair's configurations, in all-electron Hartree–Fock in PySCF (2 atoms): 2,037 s on 32 vCPUs (AMD EPYC).", "all-electron r²SCAN single points without spin in PySCF, of the pair and its atoms (2 atoms): 171 s on 16 vCPUs (Intel Xeon)."]}